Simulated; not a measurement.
{"formula": "Ba2Pt2Cu", "space_group": "Immm", "property": "electric field gradients and quadrupole couplings", "method": {"name": "r²SCAN", "program": "dft", "known_error": "These runs use's own PAW data, which differ from the ground state's."}, "notes": ["The gradients are for atoms at rest. Vzz is the tensor's principal value of largest size. A coupling is the size of eQVzz/h, for the isotope's tabulated quadrupole moment Q (Stone, IAEA, INDC(NDS)-0833, 2021).", "Spin–orbit coupling is left out, which can move the gradients at and beside Pt. In our tests it moved some heavy elements' by next to nothing, and Bi's in Bi₂Se₃ by over half.", "We haven't compared a gradient at Pt with measurement, so the known error doesn't cover it."], "caution": "Some of these results are doubtful; see the notes after them.", "structure": {"cell": {"a": 4.566, "b": 5.684, "c": 9.673}, "sites": [["Ba", "4i", 0, 0, 0.3112], ["Pt", "4g", 0, 0.239, 0], ["Cu", "2b", 0, 0.5, 0.5]], "relaxed_in": "r²SCAN", "starting_structure": "a calculated one from the Alexandria database"}, "values": {"sites": {"Ba": {"Vzz_1e21_V_per_m2": 9.37, "asymmetry": 0.92, "isotope": "137Ba", "quadrupole_coupling_size_MHz": 53.5, "highest_NQR_line_MHz": 30.3}, "Pt": {"Vzz_1e21_V_per_m2": 33.9, "asymmetry": 0.79, "Vzz_axis": "along c"}, "Cu": {"Vzz_1e21_V_per_m2": -6.63, "asymmetry": 0.99, "isotope": "63Cu", "quadrupole_coupling_size_MHz": 35.3, "highest_NQR_line_MHz": 20.3}}}, "ground_state": {"method": "r²SCAN", "program": "dft", "energy_above_hull_meV_per_atom": 68, "magnetic_order": "none"}, "notes_on_the_results": {"notes": ["By Löwdin's projections in the DFT code, Pt's d orbitals hold 9.14 electrons, and dxy + dx²−y² − (dxz + dyz)/2 − dz² is −0.06, with z along the axis of Vzz. These counts move charge from anions to cations, so they compare only between sites with like neighbours, and to about 0.03 electron. A positive imbalance makes Vzz more positive, but uneven p orbitals, which aren't counted, often outweigh it.", "The gradient at Pt is what is left of large parts that cancel.", "At Ba and Cu, a coarser mesh of k-points may change the gradient by up to a quarter, or by 0.04 × 10²¹ V/m² where it is small.", "Where the asymmetry is near 1, Vzz's sign and axis say little."]}, "run_times": {"this_property": ["r²SCAN single point with electric field gradients (5 atoms, 3,645 k-points): 73 s on 4 vCPUs (Intel Xeon).", "r²SCAN single point with electric field gradients on a coarser k-mesh as a check (5 atoms, 1,568 k-points): 53 s on 4 vCPUs (Intel Xeon).", "r²SCAN single point (5 atoms, 784 k-points): 22 s on 4 vCPUs (AMD EPYC).", "Together these used 9.9 vCPU-minutes."]}}